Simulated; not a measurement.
{"formula": "K3Ta2AsS11", "space_group": "Cc", "property": "relaxed structure and ground state", "method": {"name": "r²SCAN+rVV10", "program": "dft", "spin_orbit_shift_from": {"band gap": "r²SCAN+rVV10+SOC", "formation energy": "r²SCAN+rVV10+SOC"}, "in_general": "The crystal is relaxed with density functional theory in a plane-wave PAW code, using r²SCAN+rVV10, with spin. That is r²SCAN, a meta-GGA functional, with the nonlocal rVV10 term for dispersion forces. DFT starts from a learned potential's guess (PET-MAD or PET-OMat) where that lies near the starting structure, and from the starting structure too where the guess goes far. A few collinear magnetic orders are tried wherever a moment survives, and the relaxation keeps the starting symmetry unless such an order lowers it. All this is at 0 K, for perfectly ordered crystals, without zero-point energy, spin–orbit coupling or a Hubbard U."}, "values": {"volume_Å3_per_atom": 24.36, "density_g_per_cm3": 3.64, "formation_energy_eV_per_atom": -0.984, "cohesive_energy_eV_per_atom": 4.3, "band_gap_eV": 2.09, "least_direct_gap_eV": 2.17, "formation_energy_with_spin_orbit_eV_per_atom": -0.982, "band_gap_with_spin_orbit_eV": 2.07, "magnetic_order": "none"}, "structure": {"cell": {"a": 14.313, "b": 12.402, "c": 9.487, "beta": 100.33}, "sites": [["K", "4a", 0, 0.0663, 0], ["K", "4a", 0.1222, 0.4159, 0.7574], ["K", "4a", 0.2447, 0.0749, 0.6648], ["Ta", "4a", 0.1997, 0.2298, 0.2789], ["Ta", "4a", 0.3873, 0.2908, 0.094], ["As", "4a", 0.4627, 0.1486, 0.8282], ["S", "4a", 0.0372, 0.1683, 0.6837], ["S", "4a", 0.0948, 0.3066, 0.0699], ["S", "4a", 0.118, 0.3495, 0.4288], ["S", "4a", 0.1304, 0.0783, 0.3326], ["S", "4a", 0.2016, 0.2054, 0.021], ["S", "4a", 0.3015, 0.4606, 0.0371], ["S", "4a", 0.3082, 0.4086, 0.2454], ["S", "4a", 0.3346, 0.2479, 0.4802], ["S", "4a", 0.3673, 0.162, 0.3072], ["S", "4a", 0.3975, 0.3124, 0.8368], ["S", "4a", 0.4024, 0.0949, 0.024]], "relaxed_in": "r²SCAN+rVV10", "starting_structure": "a measured one from the Crystallography Open Database", "before_relaxation": {"space_group": "Cc", "cell": {"a": 14.257, "b": 12.415, "c": 9.451, "beta": 100.12}, "sites": [["K", "4a", 0, 0.0671, 0], ["K", "4a", 0.1236, 0.4172, 0.7559], ["K", "4a", 0.2477, 0.0752, 0.6657], ["Ta", "4a", 0.2015, 0.2287, 0.2781], ["Ta", "4a", 0.3895, 0.2894, 0.094], ["As", "4a", 0.4659, 0.1484, 0.8279], ["S", "4a", 0.0386, 0.1686, 0.6828], ["S", "4a", 0.0967, 0.3052, 0.0686], ["S", "4a", 0.1202, 0.3489, 0.4289], ["S", "4a", 0.1321, 0.0787, 0.3321], ["S", "4a", 0.2045, 0.2043, 0.0201], ["S", "4a", 0.3028, 0.4581, 0.035], ["S", "4a", 0.3089, 0.4073, 0.2439], ["S", "4a", 0.336, 0.2475, 0.4804], ["S", "4a", 0.3691, 0.1612, 0.3073], ["S", "4a", 0.3999, 0.3108, 0.8359], ["S", "4a", 0.4057, 0.0947, 0.0237]]}}, "measured": ["Measured at 100 K: a = 14.257 Å, b = 12.415 Å, c = 9.451 Å and β = 100.12° (Bera et al., Journal of the American Chemical Society, 2008; COD 4101693). The relaxed volume is 0.6% larger. In the measured cell, the relaxed fractional coordinates put every atom within 0.04 Å of its measured place."], "notes_on_the_results": {"notes": ["Relaxed K₃Ta₂AsS₁₁: space group Cc, 34 atoms in the primitive cell, 24.36 Å³ per atom, 3.64 g/cm³", "Neighbours: K1 has 10 S at 3.21 to 3.69 Å [2 more S at 4.04 to 4.13 Å]. K2 has 11 S at 3.21 to 3.90 Å and 1 As at 3.81 Å [1 more S at 4.08 Å]. K3 has 10 S at 3.12 to 3.89 Å and 1 As at 3.35 Å [2 more S at 4.23 to 4.29 Å]. Ta1 has 7 S at 2.23 to 2.76 Å [distorted TaS₇ pentagonal bipyramid]. Ta2 has 7 S at 2.22 to 2.83 Å [distorted TaS₇ pentagonal bipyramid]. As has 3 S (1 at 2.24, 1 at 2.26 and 1 at 2.28 Å) and 2 K at 3.35 and 3.81 Å. S1 and S4 have 1 Ta at 2.22 to 2.23 Å and 4 K at 3.12 to 3.39 Å. S2 has 1 S at 2.09 Å, 1 Ta at 2.45 Å (S–S–Ta 65°) and 3 K (1 at 3.29, 1 at 3.35 and 1 at 3.86 Å). S3 has 1 As at 2.26 Å, 1 Ta at 2.49 Å (As–S–Ta 107°) and 2 K at 3.21 and 3.34 Å. S5 has 1 S at 2.09 Å, 2 Ta at 2.47 and 2.83 Å and 4 K at 3.34 to 3.89 Å. S6 and S8 have 1 S at 2.06 to 2.08 Å, 1 Ta at 2.45 to 2.47 Å (S–S–Ta 65 to 66°) and 2 K at 3.18 to 3.39 Å. S7 has 1 S at 2.06 Å, 2 Ta at 2.46 and 2.76 Å and 2 K at 3.33 and 3.46 Å. S9 has 1 S at 2.08 Å, 2 Ta at 2.51 and 2.63 Å and 2 K at 3.56 and 3.88 Å. S10 has 1 As at 2.24 Å, 1 Ta at 2.48 Å (As–S–Ta 92°) and 2 K at 3.69 and 3.85 Å. S11 has 1 As at 2.28 Å, 1 Ta at 2.54 Å (As–S–Ta 90°) and 3 K (1 at 3.51, 1 at 3.52 and 1 at 3.74 Å). The shortest Ta–Ta distance is 3.54 Å, K–Ta 3.95 Å and K–K 3.98 Å.", "Formation energy: −0.984 eV per atom, from bcc K (space group Im-3m), bcc Ta (space group Im-3m), grey As (space group R-3m) and orthorhombic S₈ (space group Fddd).", "Magnetism: no moments survive from a start with parallel spins.", "Band gap (r²SCAN+rVV10): 2.09 eV, indirect, from the zone-boundary point k = (1, 0, 0) to a point near k = (0.85, 0, −0.58). At their nearest, the two edges' k-points lie 0.28 Å⁻¹ apart. The least direct gap is 2.17 eV, at a point near k = (0.23, 0.79, −0.38). Here k is in the reciprocal axes of the conventional cell.", "Band gap in r²SCAN+rVV10, with spin–orbit coupling: 2.07 eV, against 2.09 eV without it. With it the least direct gap is 2.14 eV.", "In r²SCAN+rVV10 the coupling raises the formation energy by 0.002 eV per atom, to −0.982."]}, "run_times": {"this_calculation": ["The learned potential PET-MAD, first guess at the structure, which DFT may not use (34 atoms): 16 s on 4 vCPUs (AMD EPYC).", "r²SCAN+rVV10 single point, 3 runs (34 atoms): from 13 s (12 k-points, spin-polarised) to 43 s (48 k-points) on 16 vCPUs, summing to 69 s.", "r²SCAN+rVV10 relaxation (34 atoms, 12 k-points, 8 steps): 21 s on 16 vCPUs (AMD EPYC).", "r²SCAN+rVV10 single point with band energies, 3 runs (34 atoms, 12 k-points): from 48 s (bands at 45 k-points) to 75 s (bands at 59 k-points) on 16 vCPUs (Intel Xeon), summing to 3.1 min.", "r²SCAN+rVV10+SOC single point with band energies (34 atoms, 12 k-points, bands at 13 k-points): 76 s on 16 vCPUs (AMD EPYC).", "Together these used 95 vCPU-minutes."]}}